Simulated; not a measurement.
{"formula": "K2PbSeS", "space_group": "P2_1/m", "property": "electric field gradients and quadrupole couplings", "method": {"name": "r²SCAN+rVV10", "program": "dft", "known_error": "In our tests on 74 crystals, 83 quadrupole couplings of various elements lay typically 10% from the measured ones, and within 25% four times in five, though small ones can be far off."}, "notes": ["The gradients are for atoms at rest. Vzz is the tensor's principal value of largest size. A coupling is the size of eQVzz/h, for the isotope's tabulated quadrupole moment Q (Stone, IAEA, INDC(NDS)-0833, 2021). A site's number counts its element's sites in the structure's order.", "Spin–orbit coupling is left out, which can move the gradients at and beside Pb. In our tests it moved some heavy elements' by next to nothing, and Bi's in Bi₂Se₃ by over half.", "We haven't compared a gradient at Pb with measurement, so the known error doesn't cover it.", "The remaining notes are on the crystal's structure and ground state.", "With spin–orbit coupling a gap in r²SCAN+rVV10 is usually too narrow, so it needn't be nearer the real one than the gap without."], "caution": "Some of these results are doubtful; see the notes after them.", "values": {"sites": {"K1": {"Vzz_1e21_V_per_m2": 0.29, "asymmetry": 0.88, "Vzz_axis": "along b", "isotope": "39K", "quadrupole_coupling_size_MHz": 0.424, "highest_NQR_line_MHz": 0.238}, "K2": {"Vzz_1e21_V_per_m2": 2.49, "asymmetry": 0.29, "Vzz_axis": "along a (towards a neighbouring Se)", "isotope": "39K", "quadrupole_coupling_size_MHz": 3.63, "highest_NQR_line_MHz": 1.84}, "Pb": {"Vzz_1e21_V_per_m2": -32.1, "asymmetry": 0.14}, "Se": {"Vzz_1e21_V_per_m2": -15.3, "asymmetry": 0.55}, "S": {"Vzz_1e21_V_per_m2": 10.4, "asymmetry": 0.17, "isotope": "33S", "quadrupole_coupling_size_MHz": 17.4, "highest_NQR_line_MHz": 8.73}}}, "structure": {"cell": {"a": 8.98, "b": 4.32, "c": 9.358, "beta": 102.68}, "sites": [["K", "2e", 0.1364, 0.25, 0.3932], ["K", "2e", 0.2935, 0.25, 0.9024], ["Pb", "2e", 0.5079, 0.25, 0.3603], ["Se", "2e", 0.6398, 0.25, 0.821], ["S", "2e", 0.7885, 0.25, 0.3453]], "relaxed_in": "r²SCAN+rVV10", "starting_structure": "a calculated one from the Alexandria database"}, "ground_state": {"method": "r²SCAN+rVV10", "program": "dft", "energy_above_hull_meV_per_atom": 37, "magnetic_order": "none"}, "notes_on_the_results": {"notes": ["Where the asymmetry is near 1, Vzz's sign and axis say little.", "The remaining notes are on the crystal's structure and ground state.", "Spin–orbit coupling narrows the gap in r²SCAN+rVV10 little, if at all. In our tests on such compounds of Pb, Bi or Po, that gap was typically 20 to 30% narrower than HSE06's, which may itself be too wide."]}, "run_times": {"this_property": ["r²SCAN+rVV10 single point with electric field gradients (10 atoms, 120 k-points): 6 s on 16 vCPUs (AMD EPYC)."]}}